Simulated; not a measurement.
{"material": "amorphous Al₀.₉Sr₀.₁O₁.₄₅ on Si", "family": "amorphous insulators on silicon, germanium and other cubic channels", "design": {"channel": "Si", "host": "Al", "guest": "Sr", "share": 0.1, "nitrogen": 0}, "what": "one periodic stack of amorphous Al₀.₉Sr₀.₁O₁.₄₅ and Si(001), with two interfaces", "formula": "Al48Sr5O93Si88", "method": "A stack is periodic, with two abrupt interfaces on Si(001), and has no native oxide, interlayer, hydrogen or fixed charge. The insulator has just enough extra anions to take the electrons of the faces' cut bonds. The insulator was melted and quenched between the faces by the learned potential PET-MAD, with every mass set to 25 u, under restraints that keep the channel whole, its back bonds free of anions, the anions apart and the film unpolarised. Then r²SCAN relaxed it for up to about eight steps at one k-point, with the channel's inner planes held, and lined up the two sides by the potentials at their atoms. The insulator's edges are medians over 6 cells of the glass alone, which PET-MAD quenched and r²SCAN relaxed. They are from PBE0 with 1/ε∞ of exact exchange, in one snapshot of PET-MAD's zero-point and 300 K vibrations. The channel's edges are HSE06's at r²SCAN's lattice, with the valence edge raised as spin–orbit coupling raises r²SCAN's. The code is our DFT code, but for the channel's lattice and spin–orbit shift and the glass's ε∞, which are VASP's.", "check_against_measurements": {"summary": "This method failed its check, against internal photoemission from one group on 12 channels and photoemission from seven groups on silicon. Between channels, a change in the insulator's conduction edge over the channel's valence edge was 0.68 eV off (root mean square), where 0.5 was allowed and predicting no change gives 0.70. A change of insulator was 0.69 eV off for electrons, against 0.64, and 0.87 for holes, against 0.92. Without silica, both were about twice as far off as predicting no change. Against internal photoemission, the conduction edges of insulators other than silica lay 0.5 eV too low on silicon, on average, and 0.5 eV too high on germanium. Barriers for holes were 0.7 eV too high on average, and Al₂O₃'s and HfO₂'s on silicon 0.9 to 2.3 eV too high. Nine of the alloy channels weren't compared, SiGe among them. The channel's gap, which the barrier for electrons subtracts, is unchecked, as are the density, the permittivity and the bonds.", "properties": {}}, "caveats": ["The potential feels no long-range field, and it sets where the ions near the interface end up, and so the interface's dipole. Melting eight pairs again in r²SCAN moved their mean barriers by up to 0.7 eV, and the standard errors leave that out.", "A stack has a gap if r²SCAN gives it over 0.3 eV at its one k-point. The others are averaged in, and the mean is unsound if they are the majority.", "By our own rule, a cell is partly crystallised if its cations' strongest Bragg peak is over half a perfect crystal's. Glassy ones have 0.15 to 0.4 of it, and some lie between.", "The hybrid's gaps of these glasses can miss those of real films by about 2 eV either way. Silica's is 9.9 eV against a measured 8.9 (Afanas'ev and Stesmans, 2000)."], "why_null": "On silicon, melts by this potential put the conduction edges of Al₂O₃, AlN and ZrO₂ 0.9 to 1.7 eV below those from internal photoemission, so such melts' barriers are left null where the cations are mostly Al or mostly Zr.", "against_photoemission": "This very pair wasn't compared. In the check's Al₂O₃ on Si, the insulator's conduction edge over the channel's valence edge is 1.37 eV below the median of 4 series of measurements (whose values span 0.6 eV), and the barrier for holes is 1.87 eV above the median of 6 series of measurements (whose values span 1.0 eV). This design may miss by another amount.", "this_stack": {"electron_barrier_ev": null, "hole_barrier_ev": null, "r2scan_gap_at_one_k_point_ev": 1.237}, "mean_of_all_stacks": {"electron_barrier_ev": null, "hole_barrier_ev": null, "percent_with_a_gap": 100.0}, "partly_crystallised": false, "strongest_bragg_peak_of_the_cations": 0.209, "mean_atom_of_the_channel_faces": {"bonds_to_insulator_anions": 2.062, "bonds_to_insulator_cations": 0.062, "bonds_along_the_face": 0.0, "share_with_under_four_bonds": 0.0}, "largest_force_left_ev_angstrom": 0.088, "quench_ps": 14.1, "structure_from_learned_potential": {"lattice_angstrom": [[10.88, 0.0, 0.0], [0.0, 10.88, 0.0], [0.0, 0.0, 31.384]], "sites_fractional": [["Si", 0.0466, 0.0508, 0.4415], ["Si", 0.2509, 0.2514, 0.4206], ["Si", 0.0229, 0.512, 0.4324], ["Si", 0.2237, 0.7305, 0.4333], ["Si", 0.5361, 0.0104, 0.435], ["Si", 0.7221, 0.2437, 0.4284], ["Si", 0.4366, 0.4698, 0.4386], ["Si", 0.7409, 0.7548, 0.4377], ["Si", 0.1215, 0.3796, 0.3835], ["Si", 0.3838, 0.1132, 0.3903], ["Si", 0.125, 0.8882, 0.3952], ["Si", 0.3641, 0.6226, 0.3904], ["Si", 0.6052, 0.3863, 0.3924], ["Si", 0.8837, 0.1328, 0.3947], ["Si", 0.627, 0.8691, 0.3883], ["Si", 0.873, 0.6287, 0.3947], ["Si", 0.9961, 0.2484, 0.3454], ["Si", 0.2508, 0.9972, 0.3474], ["Si", 0.9988, 0.7555, 0.35], ["Si", 0.2508, 0.5021, 0.3437], ["Si", 0.4988, 0.2499, 0.3469], ["Si", 0.7568, 0.0019, 0.3486], ["Si", 0.4968, 0.7459, 0.3474], ["Si", 0.746, 0.5045, 0.3497], ["Si", 0.125, 0.125, 0.3033], ["Si", 0.375, 0.375, 0.3033], ["Si", 0.125, 0.625, 0.3033], ["Si", 0.375, 0.875, 0.3033], ["Si", 0.625, 0.125, 0.3033], ["Si", 0.875, 0.375, 0.3033], ["Si", 0.625, 0.625, 0.3033], ["Si", 0.875, 0.875, 0.3033], ["Si", 0.0, 0.0, 0.26], ["Si", 0.25, 0.25, 0.26], ["Si", 0.0, 0.5, 0.26], ["Si", 0.25, 0.75, 0.26], ["Si", 0.5, 0.0, 0.26], ["Si", 0.75, 0.25, 0.26], ["Si", 0.5, 0.5, 0.26], ["Si", 0.75, 0.75, 0.26], ["Si", 0.125, 0.375, 0.2167], ["Si", 0.375, 0.125, 0.2167], ["Si", 0.125, 0.875, 0.2167], ["Si", 0.375, 0.625, 0.2167], ["Si", 0.625, 0.375, 0.2167], ["Si", 0.875, 0.125, 0.2167], ["Si", 0.625, 0.875, 0.2167], ["Si", 0.875, 0.625, 0.2167], ["Si", 0.0, 0.25, 0.1733], ["Si", 0.25, 0.0, 0.1733], ["Si", 0.0, 0.75, 0.1733], ["Si", 0.25, 0.5, 0.1733], ["Si", 0.5, 0.25, 0.1733], ["Si", 0.75, 0.0, 0.1733], ["Si", 0.5, 0.75, 0.1733], ["Si", 0.75, 0.5, 0.1733], ["Si", 0.125, 0.125, 0.13], ["Si", 0.375, 0.375, 0.13], ["Si", 0.125, 0.625, 0.13], ["Si", 0.375, 0.875, 0.13], ["Si", 0.625, 0.125, 0.13], ["Si", 0.875, 0.375, 0.13], ["Si", 0.625, 0.625, 0.13], ["Si", 0.875, 0.875, 0.13], ["Si", 0.002, 0.9994, 0.0864], ["Si", 0.2527, 0.2438, 0.087], ["Si", 0.0023, 0.5009, 0.0871], ["Si", 0.2526, 0.746, 0.0866], ["Si", 0.5006, 0.001, 0.0835], ["Si", 0.7467, 0.2486, 0.086], ["Si", 0.5033, 0.5008, 0.0856], ["Si", 0.7485, 0.7517, 0.0847], ["Si", 0.1302, 0.3714, 0.0461], ["Si", 0.3646, 0.1181, 0.0392], ["Si", 0.125, 0.8669, 0.0439], ["Si", 0.3812, 0.6276, 0.0415], ["Si", 0.6209, 0.3712, 0.0409], ["Si", 0.8744, 0.1234, 0.0436], ["Si", 0.6292, 0.88, 0.038], ["Si", 0.8729, 0.6194, 0.0435], ["Si", 0.9854, 0.2677, 0.0042], ["Si", 0.259, 0.9641, 0.9965], ["Si", 0.9793, 0.7668, 0.0001], ["Si", 0.264, 0.484, 0.0033], ["Si", 0.4635, 0.2717, 0.9996], ["Si", 0.7802, 0.985, 0.9952], ["Si", 0.4822, 0.7745, 0.996], ["Si", 0.7713, 0.4714, 0.9983], ["O", 0.863, 0.9119, 0.748], ["Al", 0.3371, 0.6506, 0.516], ["Al", 0.1166, 0.7153, 0.7121], ["Al", 0.9677, 0.0339, 0.7328], ["O", 0.544, 0.4771, 0.9099], ["O", 0.2309, 0.0369, 0.8229], ["O", 0.5304, 0.7309, 0.9465], ["Al", 0.1704, 0.8827, 0.8249], ["Al", 0.7942, 0.897, 0.6002], ["O", 0.264, 0.7548, 0.7261], ["O", 0.1315, 0.1655, 0.635], ["O", 0.4769, 0.6917, 0.7494], ["O", 0.2832, 0.7568, 0.4793], ["O", 0.7046, 0.3978, 0.6321], ["Al", 0.3285, 0.6398, 0.7706], ["Al", 0.5324, 0.8479, 0.5729], ["Al", 0.7303, 0.4826, 0.683], ["O", 0.8535, 0.2188, 0.8821], ["O", 0.0172, 0.8679, 0.8114], ["Al", 0.7216, 0.2389, 0.5244], ["Sr", 0.0172, 0.1402, 0.8332], ["O", 0.4915, 0.4747, 0.5958], ["Al", 0.628, 0.6037, 0.929], ["O", 0.5951, 0.1596, 0.6415], ["O", 0.6909, 0.8747, 0.5553], ["O", 0.9768, 0.46, 0.9171], ["Al", 0.0916, 0.8908, 0.9192], ["O", 0.6608, 0.6605, 0.4665], ["Al", 0.1427, 0.5298, 0.5883], ["Al", 0.8903, 0.3221, 0.9271], ["O", 0.5728, 0.1109, 0.8074], ["Al", 0.6165, 0.9644, 0.829], ["Sr", 0.1647, 0.3304, 0.5153], ["Al", 0.3512, 0.336, 0.7396], ["O", 0.6745, 0.5199, 0.7399], ["Al", 0.6417, 0.6831, 0.7532], ["Al", 0.4978, 0.1609, 0.5927], ["O", 0.7514, 0.0378, 0.9478], ["O", 0.3243, 0.4985, 0.7379], ["O", 0.118, 0.6262, 0.442], ["O", 0.6001, 0.2509, 0.8745], ["O", 0.122, 0.5572, 0.6966], ["O", 0.3059, 0.5366, 0.8183], ["O", 0.8729, 0.2173, 0.6247], ["Al", 0.5276, 0.1373, 0.754], ["O", 0.4031, 0.6571, 0.876], ["O", 0.7415, 0.3573, 0.9468], ["Al", 0.4512, 0.4959, 0.8604], ["O", 0.9988, 0.4463, 0.4772], ["O", 0.0092, 0.1908, 0.5499], ["O", 0.3013, 0.324, 0.6867], ["Al", 0.6347, 0.4159, 0.5797], ["O", 0.7938, 0.8581, 0.4709], ["Al", 0.5117, 0.7713, 0.8896], ["Al", 0.2473, 0.1082, 0.7725], ["O", 0.5497, 0.9639, 0.4846], ["Al", 0.9787, 0.5321, 0.723], ["O", 0.6263, 0.8757, 0.784], ["Al", 0.2688, 0.4962, 0.6808], ["Al", 0.0777, 0.5845, 0.9311], ["O", 0.2364, 0.5599, 0.544], ["O", 0.8194, 0.7486, 0.6224], ["Al", 0.984, 0.0997, 0.6309], ["O", 0.5843, 0.5113, 0.8212], ["O", 0.7333, 0.3028, 0.7945], ["O", 0.8561, 0.5204, 0.8462], ["Al", 0.8468, 0.293, 0.7517], ["O", 0.1167, 0.596, 0.8757], ["O", 0.3643, 0.355, 0.8619], ["O", 0.7369, 0.585, 0.9662], ["O", 0.9576, 0.0316, 0.6784], ["O", 0.0374, 0.417, 0.5716], ["O", 0.9914, 0.2223, 0.9548], ["Al", 0.7006, 0.9471, 0.5043], ["O", 0.3745, 0.6236, 0.6647], ["O", 0.19, 0.8279, 0.879], ["O", 0.7797, 0.0842, 0.521], ["O", 0.9035, 0.3958, 0.9972], ["O", 0.3337, 0.355, 0.4504], ["O", 0.4734, 0.7291, 0.5363], ["Al", 0.0018, 0.4809, 0.8606], ["O", 0.5142, 0.917, 0.8691], ["O", 0.199, 0.545, 0.9624], ["O", 0.5474, 0.7489, 0.6163], ["O", 0.1529, 0.166, 0.4508], ["Al", 0.7038, 0.9228, 0.7381], ["O", 0.506, 0.2281, 0.952], ["O", 0.6304, 0.5987, 0.6638], ["O", 0.3537, 0.2199, 0.599], ["Al", 0.5777, 0.6188, 0.511], ["O", 0.6951, 0.9257, 0.6437], ["Sr", 0.2214, 0.9854, 0.6766], ["O", 0.6221, 0.0512, 0.7171], ["O", 0.8825, 0.8757, 0.9873], ["Al", 0.2488, 0.676, 0.8566], ["O", 0.0335, 0.6417, 0.5976], ["Al", 0.4098, 0.7527, 0.7003], ["Al", 0.6784, 0.7544, 0.6538], ["Al", 0.6021, 0.3263, 0.9221], ["Al", 0.706, 0.197, 0.8389], ["O", 0.1275, 0.04, 0.7441], ["Al", 0.7265, 0.6016, 0.8367], ["Al", 0.2486, 0.2803, 0.6339], ["O", 0.8797, 0.5642, 0.6789], ["O", 0.7499, 0.0353, 0.8521], ["Al", 0.9401, 0.0574, 0.5344], ["O", 0.3759, 0.8743, 0.9829], ["O", 0.6547, 0.6856, 0.8799], ["O", 0.9079, 0.1518, 0.7642], ["O", 0.1858, 0.9839, 0.952], ["O", 0.7981, 0.3485, 0.5557], ["O", 0.0906, 0.3617, 0.8402], ["O", 0.6306, 0.1263, 0.4355], ["Al", 0.9564, 0.6839, 0.6429], ["O", 0.9784, 0.984, 0.8969], ["O", 0.4918, 0.9951, 0.5932], ["Al", 0.933, 0.3018, 0.5801], ["O", 0.2594, 0.7551, 0.8067], ["Sr", 0.8897, 0.5598, 0.5328], ["O", 0.9525, 0.4083, 0.7529], ["O", 0.2565, 0.2749, 0.7818], ["O", 0.0395, 0.7413, 0.9493], ["O", 0.6819, 0.7826, 0.7102], ["O", 0.9244, 0.9878, 0.5875], ["O", 0.3762, 0.1038, 0.7401], ["Al", 0.2437, 0.382, 0.8258], ["Al", 0.5, 0.5953, 0.6293], ["O", 0.2199, 0.4445, 0.6278], ["O", 0.7406, 0.3026, 0.4748], ["Sr", 0.4084, 0.1343, 0.8809], ["O", 0.7604, 0.3143, 0.7033], ["O", 0.3634, 0.38, 0.988], ["O", 0.7704, 0.6958, 0.7924], ["O", 0.0524, 0.7905, 0.6702], ["Al", 0.731, 0.2498, 0.6519], ["Al", 0.9125, 0.7857, 0.7807], ["Al", 0.6192, 0.4099, 0.7769], ["O", 0.5891, 0.2538, 0.5574], ["Al", 0.5627, 0.0038, 0.661], ["O", 0.4442, 0.8984, 0.6791], ["O", 0.6722, 0.5422, 0.545], ["O", 0.001, 0.6781, 0.7506], ["Al", 0.8368, 0.0567, 0.9015], ["O", 0.509, 0.3071, 0.7537], ["O", 0.0101, 0.0045, 0.4885], ["O", 0.4463, 0.54, 0.4868]]}, "structure_after_r2scan": {"lattice_angstrom": [[10.88, 0.0, 0.0], [0.0, 10.88, 0.0], [0.0, 0.0, 31.384]], "sites_fractional": [["Si", 0.0457, 0.0523, 0.441], ["Si", 0.251, 0.252, 0.4201], ["Si", 0.0232, 0.5131, 0.4318], ["Si", 0.2236, 0.7306, 0.433], ["Si", 0.537, 0.0121, 0.4351], ["Si", 0.7226, 0.2453, 0.4291], ["Si", 0.4361, 0.47, 0.4377], ["Si", 0.7437, 0.7548, 0.4376], ["Si", 0.1215, 0.3803, 0.3832], ["Si", 0.3844, 0.1134, 0.3907], ["Si", 0.1253, 0.8896, 0.3955], ["Si", 0.364, 0.6237, 0.3901], ["Si", 0.6056, 0.3862, 0.3926], ["Si", 0.8832, 0.1347, 0.3951], ["Si", 0.6265, 0.869, 0.389], ["Si", 0.874, 0.6292, 0.3945], ["Si", 0.9964, 0.2483, 0.3452], ["Si", 0.2513, 0.9977, 0.3473], ["Si", 1.0, 0.7556, 0.3497], ["Si", 0.2511, 0.5023, 0.3435], ["Si", 0.4992, 0.2499, 0.3469], ["Si", 0.7566, 0.002, 0.3488], ["Si", 0.4976, 0.7464, 0.3471], ["Si", 0.7463, 0.5047, 0.3496], ["Si", 0.125, 0.125, 0.3033], ["Si", 0.375, 0.375, 0.3033], ["Si", 0.125, 0.625, 0.3033], ["Si", 0.375, 0.875, 0.3033], ["Si", 0.625, 0.125, 0.3033], ["Si", 0.875, 0.375, 0.3033], ["Si", 0.625, 0.625, 0.3033], ["Si", 0.875, 0.875, 0.3033], ["Si", 0.0, 0.0, 0.26], ["Si", 0.25, 0.25, 0.26], ["Si", 0.0, 0.5, 0.26], ["Si", 0.25, 0.75, 0.26], ["Si", 0.5, 0.0, 0.26], ["Si", 0.75, 0.25, 0.26], ["Si", 0.5, 0.5, 0.26], ["Si", 0.75, 0.75, 0.26], ["Si", 0.125, 0.375, 0.2167], ["Si", 0.375, 0.125, 0.2167], ["Si", 0.125, 0.875, 0.2167], ["Si", 0.375, 0.625, 0.2167], ["Si", 0.625, 0.375, 0.2167], ["Si", 0.875, 0.125, 0.2167], ["Si", 0.625, 0.875, 0.2167], ["Si", 0.875, 0.625, 0.2167], ["Si", 0.0, 0.25, 0.1733], ["Si", 0.25, 0.0, 0.1733], ["Si", 0.0, 0.75, 0.1733], ["Si", 0.25, 0.5, 0.1733], ["Si", 0.5, 0.25, 0.1733], ["Si", 0.75, 0.0, 0.1733], ["Si", 0.5, 0.75, 0.1733], ["Si", 0.75, 0.5, 0.1733], ["Si", 0.125, 0.125, 0.13], ["Si", 0.375, 0.375, 0.13], ["Si", 0.125, 0.625, 0.13], ["Si", 0.375, 0.875, 0.13], ["Si", 0.625, 0.125, 0.13], ["Si", 0.875, 0.375, 0.13], ["Si", 0.625, 0.625, 0.13], ["Si", 0.875, 0.875, 0.13], ["Si", 0.0021, 0.9984, 0.0867], ["Si", 0.2533, 0.2433, 0.0873], ["Si", 0.0019, 0.5008, 0.0873], ["Si", 0.253, 0.7457, 0.0868], ["Si", 0.5003, 1.0, 0.0838], ["Si", 0.7469, 0.2487, 0.086], ["Si", 0.5038, 0.5004, 0.0857], ["Si", 0.7502, 0.7507, 0.0849], ["Si", 0.1305, 0.3713, 0.0469], ["Si", 0.3637, 0.1162, 0.0393], ["Si", 0.1236, 0.8649, 0.0442], ["Si", 0.3802, 0.6262, 0.0416], ["Si", 0.6205, 0.3703, 0.0407], ["Si", 0.874, 0.1219, 0.0441], ["Si", 0.6289, 0.878, 0.0385], ["Si", 0.8706, 0.6155, 0.0431], ["Si", 0.9869, 0.2659, 0.0054], ["Si", 0.2577, 0.9617, 0.9971], ["Si", 0.9773, 0.7646, 0.0009], ["Si", 0.2635, 0.4824, 0.0038], ["Si", 0.4623, 0.2707, 0.0005], ["Si", 0.7795, 0.983, 0.9962], ["Si", 0.4812, 0.7733, 0.9969], ["Si", 0.771, 0.4662, 0.9971], ["O", 0.8633, 0.9096, 0.7481], ["Al", 0.3386, 0.6505, 0.5153], ["Al", 0.1163, 0.7135, 0.7128], ["Al", 0.9666, 0.0329, 0.733], ["O", 0.5465, 0.4741, 0.9106], ["O", 0.2301, 0.0353, 0.8238], ["O", 0.5308, 0.7285, 0.9473], ["Al", 0.1711, 0.8805, 0.8257], ["Al", 0.7955, 0.8957, 0.6003], ["O", 0.2639, 0.7525, 0.7268], ["O", 0.1316, 0.1658, 0.6356], ["O", 0.4768, 0.6909, 0.7502], ["O", 0.2843, 0.7572, 0.479], ["O", 0.7043, 0.3966, 0.6328], ["Al", 0.3284, 0.6381, 0.7713], ["Al", 0.5345, 0.8461, 0.5726], ["Al", 0.73, 0.4821, 0.6835], ["O", 0.854, 0.2155, 0.8837], ["O", 0.0178, 0.8667, 0.8115], ["Al", 0.7214, 0.2398, 0.5247], ["Sr", 0.0134, 0.1337, 0.8335], ["O", 0.4903, 0.4716, 0.5971], ["Al", 0.629, 0.6026, 0.9293], ["O", 0.5987, 0.1579, 0.6416], ["O", 0.6925, 0.8743, 0.5552], ["O", 0.9766, 0.4553, 0.9175], ["Al", 0.0898, 0.8868, 0.9199], ["O", 0.6702, 0.659, 0.4682], ["Al", 0.1433, 0.5297, 0.5879], ["Al", 0.8924, 0.3174, 0.9289], ["O", 0.5723, 0.1081, 0.8068], ["Al", 0.6152, 0.9613, 0.8286], ["Sr", 0.1599, 0.3324, 0.5134], ["Al", 0.3507, 0.3351, 0.7399], ["O", 0.6739, 0.5201, 0.7405], ["Al", 0.6415, 0.6842, 0.7541], ["Al", 0.5007, 0.1599, 0.5934], ["O", 0.7497, 0.0352, 0.9487], ["O", 0.3255, 0.4975, 0.7383], ["O", 0.1189, 0.626, 0.4428], ["O", 0.5999, 0.2472, 0.8754], ["O", 0.1224, 0.555, 0.6977], ["O", 0.3024, 0.5344, 0.8189], ["O", 0.8752, 0.2195, 0.6255], ["Al", 0.5263, 0.135, 0.7534], ["O", 0.4014, 0.6529, 0.8771], ["O", 0.7424, 0.3519, 0.9486], ["Al", 0.4517, 0.4924, 0.8618], ["O", 0.9971, 0.4477, 0.4768], ["O", 0.0087, 0.1916, 0.5504], ["O", 0.3, 0.324, 0.6873], ["Al", 0.6339, 0.4154, 0.5805], ["O", 0.7946, 0.8612, 0.4704], ["Al", 0.5098, 0.7687, 0.8902], ["Al", 0.2473, 0.1074, 0.7734], ["O", 0.5488, 0.9638, 0.4849], ["Al", 0.9784, 0.5302, 0.7237], ["O", 0.6273, 0.8726, 0.7835], ["Al", 0.269, 0.4955, 0.6812], ["Al", 0.0754, 0.581, 0.9318], ["O", 0.238, 0.5611, 0.544], ["O", 0.8198, 0.7468, 0.6221], ["Al", 0.9845, 0.1, 0.631], ["O", 0.5827, 0.5084, 0.8218], ["O", 0.7314, 0.3016, 0.7951], ["O", 0.8544, 0.5163, 0.8471], ["Al", 0.8456, 0.2915, 0.7524], ["O", 0.1147, 0.5926, 0.8761], ["O", 0.364, 0.3528, 0.8629], ["O", 0.7435, 0.58, 0.964], ["O", 0.9572, 0.0325, 0.6787], ["O", 0.0372, 0.4182, 0.5709], ["O", 0.9951, 0.2186, 0.9562], ["Al", 0.7008, 0.9483, 0.5039], ["O", 0.3745, 0.6229, 0.6653], ["O", 0.1883, 0.824, 0.8797], ["O", 0.7797, 0.085, 0.5215], ["O", 0.9056, 0.3937, 0.9971], ["O", 0.3332, 0.3561, 0.4501], ["O", 0.4749, 0.7287, 0.536], ["Al", 0.0004, 0.4761, 0.8612], ["O", 0.5131, 0.9134, 0.8687], ["O", 0.1972, 0.5419, 0.9628], ["O", 0.5482, 0.7473, 0.6162], ["O", 0.1521, 0.1678, 0.4505], ["Al", 0.7041, 0.9214, 0.7375], ["O", 0.5057, 0.2265, 0.9528], ["O", 0.6296, 0.5971, 0.664], ["O", 0.3567, 0.2146, 0.6022], ["Al", 0.5796, 0.618, 0.5109], ["O", 0.6965, 0.9228, 0.644], ["Sr", 0.223, 0.9875, 0.6773], ["O", 0.6209, 0.0488, 0.7169], ["O", 0.8815, 0.8736, 0.9877], ["Al", 0.2473, 0.672, 0.8571], ["O", 0.0353, 0.6414, 0.5983], ["Al", 0.4097, 0.7516, 0.701], ["Al", 0.6792, 0.7519, 0.6538], ["Al", 0.6035, 0.3231, 0.923], ["Al", 0.7027, 0.1944, 0.8388], ["O", 0.126, 0.0414, 0.745], ["Al", 0.7258, 0.5986, 0.8373], ["Al", 0.2486, 0.2803, 0.6344], ["O", 0.8797, 0.5633, 0.6795], ["O", 0.7477, 0.0338, 0.8525], ["Al", 0.9404, 0.0585, 0.5344], ["O", 0.3754, 0.8728, 0.9831], ["O", 0.6526, 0.6835, 0.8798], ["O", 0.9036, 0.1489, 0.7646], ["O", 0.1853, 0.9801, 0.9521], ["O", 0.7974, 0.3488, 0.5566], ["O", 0.0902, 0.3566, 0.8412], ["O", 0.6326, 0.1271, 0.4378], ["Al", 0.9564, 0.6832, 0.6432], ["O", 0.9759, 0.9795, 0.8974], ["O", 0.4959, 0.993, 0.5948], ["Al", 0.9331, 0.3031, 0.5803], ["O", 0.2602, 0.7532, 0.8076], ["Sr", 0.8865, 0.5595, 0.5316], ["O", 0.9519, 0.4061, 0.7536], ["O", 0.2581, 0.2737, 0.7826], ["O", 0.0369, 0.738, 0.95], ["O", 0.6829, 0.78, 0.7102], ["O", 0.925, 0.9881, 0.5877], ["O", 0.3742, 0.102, 0.74], ["Al", 0.2431, 0.3794, 0.8269], ["Al", 0.4995, 0.5944, 0.6296], ["O", 0.219, 0.444, 0.628], ["O", 0.7415, 0.3053, 0.4755], ["Sr", 0.4074, 0.1322, 0.8839], ["O", 0.7602, 0.3146, 0.704], ["O", 0.3636, 0.3795, 0.9879], ["O", 0.7708, 0.6936, 0.7933], ["O", 0.0516, 0.7886, 0.671], ["Al", 0.7328, 0.2494, 0.6525], ["Al", 0.9122, 0.784, 0.7813], ["Al", 0.6179, 0.4088, 0.7769], ["O", 0.5886, 0.2534, 0.5577], ["Al", 0.5619, 0.0007, 0.6592], ["O", 0.4432, 0.8969, 0.6791], ["O", 0.6703, 0.5417, 0.5463], ["O", 0.0004, 0.6764, 0.7513], ["Al", 0.8347, 0.0538, 0.9021], ["O", 0.5087, 0.3051, 0.7536], ["O", 0.0116, 0.006, 0.4886], ["O", 0.4483, 0.5407, 0.486]]}, "definitions": "The barrier for holes is the channel's valence edge less the insulator's, and that for electrons is the insulator's conduction edge less the channel's. By our own rule, the glass's valence edge passes over one filled level for every 20 anions, which in oxides usually puts it 0.2 to 0.7 eV under the highest, and with nitrogen can put it further. Its conduction edge passes over up to as many empty levels that are spread over fewer than ten atoms.", "run_times": ["r²SCAN and HSE06 on the channel's crystal in our DFT code (8 atoms): 26 s on 16 vCPUs (Intel Xeon).", "melt, quench and vibrations of the glass with PET-MAD, 6 runs (120 atoms): 1,367 to 4,129 s each on 4 vCPUs (AMD EPYC, Intel Xeon).", "r²SCAN relaxation of the glass in our DFT code, 6 runs (120 atoms): 89 to 369 s each on 16 vCPUs (AMD EPYC, Intel Xeon).", "levels of the glass in our DFT code, once with HSE06 and twice with dielectric-dependent PBE0, 6 runs (120 atoms): 145 to 418 s each on 16 vCPUs (AMD EPYC, Intel Xeon).", "melt and quench of the insulator on the channel with PET-MAD, 10 runs (234 atoms): 518 to 1,430 s each on 16 vCPUs (AMD EPYC, Intel Xeon).", "r²SCAN relaxation of the stack in our DFT code, 10 runs (234 atoms): 110 to 267 s each on 16 vCPUs (Intel Xeon)."]}